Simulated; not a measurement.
{"formula": "CsErZnTe3", "space_group": "Cmcm", "property": "relaxed structure and ground state", "method": {"name": "PBEsol", "program": "VASP 6.6.1", "in_general": "The crystal is relaxed with density functional theory in VASP, a plane-wave PAW code, using PBEsol, a GGA functional, with spin. DFT starts from a learned potential's guess (PET-MAD or PET-OMat) where that lies near the starting structure, and from the starting structure too where the guess goes far. A few collinear magnetic orders are tried wherever a moment survives, and the relaxation keeps the starting symmetry unless such an order lowers it. All this is at 0 K, for perfectly ordered crystals, without zero-point energy, spin–orbit coupling, a Hubbard U or long-range dispersion forces. VASP gives the energies, forces and stresses, and our own optimiser moves the atoms and the cell, with the stress corrected for the finite cutoff.", "caveats": ["Holding 4f in the core can leave false steps in formation energy against La and Lu, which keep it in the valence. We haven't measured them in PBEsol. A frozen 4f shell overstates the lanthanides' contraction. In our r²SCAN tests against measured cells, insulators' volumes were typically 2% too large with Pr or Nd and 1 to 2% too small with Dy to Tm, against 0.5% too large with Y, La or Lu.", "Spin–orbit coupling, which is left out, may narrow this gap. In our tests on 257 tellurides, pooled over methods from PBE and r²SCAN to hybrids and G₀W₀, it took 0.2 eV off the gap in the median, and up to 0.6.", "Our PAW files hold the 4f electrons of Er in the core, as those of a trivalent ion, so its 4f moments and levels are left out unless a method treats that shell by name."]}, "notes": ["Er is calculated as trivalent, with its 4f electrons held in the core, so their moment and levels are left out.", "Holding 4f in the core can leave false steps in formation energy against La and Lu, which keep it in the valence. We haven't measured them in PBEsol. A frozen 4f shell overstates the lanthanides' contraction. In our r²SCAN tests against measured cells, insulators' volumes were typically 2% too large with Pr or Nd and 1 to 2% too small with Dy to Tm, against 0.5% too large with Y, La or Lu."], "values": {"volume_Å3_per_atom": 34.57, "density_g_per_cm3": 5.99, "formation_energy_eV_per_atom": -1.067, "band_gap_eV": 1.25, "least_direct_gap_eV": 1.25, "magnetic_order_without_4f_moments": "none"}, "structure": {"cell": {"a": 4.329, "b": 16.776, "c": 11.425}, "sites": [["Cs", "4c", 0, 0.2524, 0.25], ["Er", "4a", 0, 0, 0], ["Zn", "4c", 0, 0.5367, 0.25], ["Te", "4c", 0, 0.9388, 0.25], ["Te", "8f", 0, 0.3791, 0.5562]], "relaxed_in": "PBEsol", "starting_structure": "a measured one from the Crystallography Open Database", "before_relaxation": {"space_group": "Cmcm", "cell": {"a": 4.36, "b": 16.706, "c": 11.534}, "sites": [["Cs", "4c", 0, 0.2552, 0.25], ["Er", "4a", 0, 0, 0], ["Zn", "4c", 0, 0.5398, 0.25], ["Te", "4c", 0, 0.9412, 0.25], ["Te", "8f", 0, 0.3779, 0.5552]]}}, "measured": ["Measured at 153 K: a = 4.360 Å, b = 16.706 Å and c = 11.534 Å (Yao et al., Inorganic Chemistry, 2004; COD 4312036). The relaxed volume is 1.2% smaller. In the measured cell, the relaxed fractional coordinates put every atom within 0.06 Å of its measured place."], "notes_on_the_results": {"notes": ["Relaxed CsErZnTe₃: space group Cmcm, 12 atoms in the primitive cell, 34.57 Å³ per atom, 5.99 g/cm³", "Neighbours: Cs has 8 Te (6 at 3.80 and 2 at 4.09 Å). Er has 6 Te (4 at 3.03 and 2 at 3.04 Å) [ErTe₆ octahedron]. Zn has 4 Te (2 at 2.63 and 2 at 2.72 Å) [ZnTe₄ tetrahedron, angles 106 to 115°]. Te1 has 2 Zn at 2.72 Å (106° apart), 2 Er at 3.04 Å and 2 Cs at 3.80 Å. Te2 has 1 Zn at 2.63 Å, 2 Er at 3.03 Å and 3 Cs (2 at 3.80 and 1 at 4.09 Å). The shortest Er–Zn distance is 3.64 Å.", "Formation energy: −1.067 eV per atom, from bcc Cs (space group Im-3m), hcp Er (space group P6_3/mmc), hcp Zn (space group P6_3/mmc) and trigonal Te (space group P3_121).", "Magnetism: no moments survive from a start with parallel spins. Er's 4f moment is left out, since its 4f electrons are held in the core.", "Band gap (PBEsol): 1.25 eV, direct, at Γ. Spin–orbit coupling, which is left out, may narrow this gap. In our tests on 257 tellurides, pooled over methods from PBE and r²SCAN to hybrids and G₀W₀, it took 0.2 eV off the gap in the median, and up to 0.6."]}, "run_times": {"this_calculation": ["VASP, PBEsol single point, 2 runs (12 atoms): 63 s (20 k-points, spin-polarised, light settings) and 75 s (81 k-points) on 16 vCPUs (AMD EPYC).", "The learned potential PET-OMat, finite-difference Hessian to precondition DFT's relaxation (12 atoms): 10 s on 4 vCPUs (Intel Xeon).", "VASP, PBEsol relaxation (12 atoms, 20 k-points, 4 steps): 2.7 min on 16 vCPUs (Intel Xeon).", "VASP, PBEsol single point with band energies (12 atoms, 24 k-points, bands at 57 k-points): 1.7 min on 16 vCPUs (Intel Xeon).", "Together these used 1.8 vCPU-hours."]}}